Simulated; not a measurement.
{"formula": "Sr2PdPt3Ge4", "space_group": "P-4m2", "property": "Bader charges", "method": {"name": "r²SCAN, with Bader's analysis of the density", "program": "our DFT code", "known_error": "In our tests on over 100 crystals, our DFT code's and VASP's mean charges of an element differed by 0.01 e in the median, and by about 0.3 e at most, in perchlorates, where our DFT code's match a calculation with all the electrons."}, "notes": ["Sites are numbered by element in the order of the structure's list, and are given only where an element's atoms differ by 0.05 e or more.", "A Bader charge is not an oxidation state: in a salt it's usually smaller, and in an alloy it also counts how the atoms share the space.", "Our own script averages the atoms' charges, and gives any maximum of the density on a bond between two like atoms of a non-metal or metalloid to those atoms.", "Electrons between the atoms, as in an electride, count as an atom's unless the density has a maximum there.", "The values leave out spin–orbit coupling."], "values": {"mean_charges_e": {"Sr": 1.43, "Pd": -0.5, "Pt": -1.13, "Ge": 0.26}, "charges_of_unlike_sites_e": {"Pt1": -0.96, "Pt2": -1.21, "Ge1": 0.31, "Ge2": 0.31, "Ge3": 0.2}, "mean_basin_volumes_Å3": {"Sr": 17.7, "Pd": 20.2, "Pt": 24.6, "Ge": 16.9}}, "structure": {"cell": {"a": 4.429, "c": 10.031}, "sites": [["Sr", "2g", 0, 0.5, 0.2532], ["Pd", "1a", 0, 0, 0], ["Pt", "1b", 0.5, 0.5, 0], ["Pt", "2g", 0, 0.5, 0.6228], ["Ge", "1c", 0.5, 0.5, 0.5], ["Ge", "1d", 0, 0, 0.5], ["Ge", "2g", 0, 0.5, 0.8756]], "relaxed_in": "r²SCAN", "starting_structure": "a calculated one from the Alexandria database"}, "ground_state": {"method": "r²SCAN", "program": "our DFT code", "energy_above_hull_meV_per_atom": 0, "magnetic_order": "none"}, "run_times": {"this_property": ["Our DFT code, r²SCAN single point with Bader charges (10 atoms, 432 k-points): 44 s on 4 vCPUs (AMD EPYC)."]}}